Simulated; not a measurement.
{"formula": "K3InCl4", "space_group": "Cmmm", "property": "effective masses", "method": {"name": "r²SCAN+rVV10 without spin–orbit coupling or phonons, as the bare bands' conductivity masses, averaged over each edge's carriers at 300 K", "program": "The DFT code and BoltzTraP2 26.3.1", "known_error": "We have no test on bands as narrow as its holes', whose masses depend strongly on the functional, and whose real carriers often hop as small polarons, while in our tests the electrons' masses of 12 semiconductors were 8% off HSE06's."}, "notes": ["A carrier's mass is the harmonic mean over directions.", "The distance to the next band is the least at one k-point, among the states within 0.1 eV of the edge.", "Spin–orbit coupling on its heavy atoms can change the masses markedly.", "Coordinates of k are in the reciprocal axes of the conventional cell.", "The remaining notes are on the crystal's structure and ground state.", "The gap of a halide in r²SCAN+rVV10 is typically 25 to 35% too narrow, by our tests."], "values": {"electron_mass_mₑ": 0.74, "electron_masses_by_direction_mₑ": {"along c": 0.51, "along a": 0.77, "along b": 1.3}, "electron_density_of_states_mass_mₑ": 1.2, "effective_density_of_conduction_states_at_300_K_per_cm3": 3.4e+19, "conduction_bottom_at": "zone-boundary point k = (0.5, 0.5, 0)", "distance_to_the_next_conduction_band_eV": 0.59, "hole_mass_mₑ": 6.9, "hole_masses_by_direction_mₑ": {"along b": 6.0, "along c": 6.7, "along a": 8.4}, "hole_density_of_states_mass_mₑ": 13, "effective_density_of_valence_states_at_300_K_per_cm3": 1.1e+21, "valence_top_at": "near k = (0.25, 0, 0.5)", "distance_to_the_next_valence_band_eV": 1.81}, "structure": {"cell": {"a": 8.886, "b": 12.519, "c": 4.417}, "sites": [["K", "2a", 0, 0, 0], ["K", "4f", 0.25, 0.25, 0.5], ["In", "2b", 0.5, 0, 0], ["Cl", "4h", 0.2438, 0, 0.5], ["Cl", "4i", 0, 0.2475, 0]], "relaxed_in": "r²SCAN+rVV10", "starting_structure": "a calculated one from the Alexandria database"}, "ground_state": {"method": "r²SCAN+rVV10", "program": "dft", "energy_above_hull_meV_per_atom": 41, "magnetic_order": "none"}, "run_times": {"this_property": ["r²SCAN+rVV10 single point with band energies, 2 runs (8 atoms, 45 k-points): 5 s (bands at 1 k-point) and 8 s (bands at 48 k-points) on 4 vCPUs (AMD EPYC).", "r²SCAN+rVV10 single point with band energies, 4 runs (8 atoms, 45 k-points): from 5 s (bands at 231 k-points) to 10 s (bands at 273 k-points) on 16 vCPUs, summing to 27 s.", "BoltzTraP2, band interpolation and Boltzmann transport (8 atoms, 2 bands, 512 irreducible k-points): 6 s on 4 vCPUs (AMD EPYC).", "Together these used 8.5 vCPU-minutes."]}}